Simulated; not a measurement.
{"material": "Pnma NiSi(011) on P4/mbm Nb₃B₂(100)", "family": "joints between two conductors", "design": {"substrate": "Nb3B2", "film": "NiSi", "fit": 1}, "method": "One abrupt interface between two stoichiometric slabs in vacuum, at 0 K, with the film strained to the substrate. Indices are on the axes of each space group's standard setting. Each crystal was relaxed beforehand in r²SCAN+rVV10 in VASP. The learned potential PET-MAD ranked its faces and endings, and with D3 chose the arrangement, and but for magnetic metals and some other magnets set the film's thinning and inner displacements and each slab's far face, which DFT holds as they are. r²SCAN+rVV10 in our DFT code (PAW, 480 eV, dipole correction) relaxed up to 6 Å on each side of the interface, and the same atoms of each slab alone, for up to three pairs of endings. The values are those of the pair with the highest work of separation less the cost of its two cuts, which is the potential's less what the bare slabs gain in DFT.", "check_against_measurements": {"summary": "The works were compared with published values for 30 pairs. The 6 pairs of solid elements, whose values rest on estimated surface energies, were 0.27 J/m² off (root mean square), but the 24 of a metal on a carbide, nitride or boride, mostly measured as liquid drops and then raised by 28% (the median by which the solid metals' calculated surface energies exceed their liquids' measured surface tensions), were 1.3 J/m² too high on average, and their differences hardly beat predicting none (1.15 against 1.26 J/m²). The work functions of 41 faces, nearly all of elements, were 0.31 eV off, and 0.11 eV too low on average. Works between other compounds, and the distance, are unchecked. About a fifth of the library was added after this comparison: most of its magnets, ordered alloys and semimetals, every crystal of over 24 atoms, and those with Pr, Nd or a noble gas.", "properties": {"work of separation": {"bar": "missed, with an error in a change of 1.18 J/m², against a bar of 0.45 and 1.44 for predicting no change", "least_change_taken_as_resolved": "1.45 J/m²"}, "contact potential": {"bar": "missed, with an error in a change of 0.41 eV, against a bar of 0.30 and 0.82 for predicting no change", "least_change_taken_as_resolved": "0.45 eV"}}}, "warnings": ["Nothing tests how far the two crystals would react in time, or whether this interface could be grown. Other faces, endings or oxygen contents can give very different values."], "caution": "Some of these results are doubtful; see the notes after them.", "substrate": {"formula": "Nb3B2", "space_group": "P4/mbm", "lattice_lengths_A": [6.195, 6.195, 3.289], "face": "(100)", "cells_in_the_ending": 1, "outer_planes_before_relaxing": "Nb, B at 0.7 Å, Nb at 1.1 Å, Nb at 2.0 Å", "on_the_relaxed_bare_face": "each element's outermost atom lies at a depth of 0.0 Å for Nb and 0.8 Å for B", "bare_work_function_eV": 3.47}, "film": {"formula": "NiSi", "space_group": "Pnma", "lattice_lengths_A": [5.109, 3.329, 5.567], "face": "(011)", "cells_in_the_ending": 1, "outer_planes_before_relaxing": "Si₂, Ni₂ at 0.8 Å, Ni₂ at 1.1 Å, Si₂ at 1.9 Å", "on_the_relaxed_bare_face": "each element's outermost atom lies at a depth of 0.0 Å for Si and 0.8 Å for Ni", "note": "The lattice lengths are the unstrained crystal's, and the bare levels the strained film's.", "bare_work_function_eV": 4.93}, "fit": "2 cells of NiSi(011) on 3 of Nb₃B₂(100), with [01-1] along [010], in 61.1 Å² and 140 atoms; the film is strained by −3.4% and −4.5% in the plane and +4.1% along its normal", "values": {"work_of_separation_J_per_m2": 4.97, "shortest_distance_across_A": 2.05, "contact_potential_eV": 1.45}, "standard_errors": {}, "definitions": {"work_of_separation_J_per_m2": "The energy to part the interface into two relaxed slabs, with the film still strained.", "shortest_distance_across_A": "The shortest distance between an atom of the substrate and one of the film.", "contact_potential_eV": "The film's work function less the substrate's, on the bare faces that join."}, "search": ["the learned potential PET-MAD, with D3's dispersion, relaxed 48 placings of 3 pairs of endings, and has a work of separation of 5.28 J/m² for this one", "Nb₃B₂ ends, before relaxing and in one cell of its face, in Nb, B at 0.7 Å, Nb at 1.1 Å, Nb at 2.0 Å", "NiSi ends, before relaxing and in one cell of its face, in Si₂, Ni₂ at 0.8 Å, Ni₂ at 1.1 Å, Si₂ at 1.9 Å"], "other_endings": ["in the same DFT with Nb₃B₂ ending in Nb, B at 0.5 Å, Nb at 1.1 Å, B at 1.8 Å, which ranks 0.84 J/m² behind: contact potential +0.97 eV and work of separation 3.79 J/m², with a bare work function of 3.96 eV for Nb₃B₂ and Si–B nearest across (its joined cell's furthest atom, of Si, moved 1.19 Å)", "in the same DFT with Nb₃B₂ ending in B, Nb at 0.5 Å, Nb at 1.3 Å, B at 1.8 Å, which ranks 1.07 J/m² behind: contact potential +0.40 eV and work of separation 3.91 J/m², with a bare work function of 4.52 eV for Nb₃B₂ and Si–B nearest across (its joined cell's furthest atom, of Si, moved 2.27 Å; less sure, for a rearranged joined cell and the start of a reaction or of mixing)"], "bonding": "shortest distance across 2.05 Å (Si–B, the film's atom first); contacts within 1.17 times their covalent radii and 0.7 Å of both atoms' shortest: Si–B 8.2 per nm² at 2.05–2.27 Å, Ni–B 3.3 per nm² at 2.09–2.16 Å, Si–Nb 26.2 per nm² at 2.57–2.88 Å, Ni–Nb 21.3 per nm² at 2.62–3.20 Å", "structure": {"cell_A": [[0.0, 6.195, 0.0], [-9.867, 0.0, 0.0], [0.0, 0.0, 40.32]], "symbols": "B Nb Nb B Nb B Nb Nb B Nb B Nb Nb B Nb B Nb Nb B Nb B Nb Nb B Nb B Nb Nb B Nb B Nb Nb B Nb B Nb Nb B Nb B Nb Nb B Nb B Nb Nb B Nb B Nb Nb B Nb B Nb Nb B Nb Si Si Ni Ni Ni Ni Si Si Si Si Ni Ni Ni Ni Si Si Si Si Ni Ni Ni Ni Si Si Si Si Ni Ni Ni Ni Si Si Si Si Ni Ni Ni Ni Si Si Si Si Ni Ni Ni Ni Si Si Si Si Ni Ni Ni Ni Si Si Si Si Ni Ni Ni Ni Si Si Si Si Ni Ni Ni Ni Si Si Si Si Ni Ni Ni Ni Si Si", "substrate_atoms": 60, "positions_from_the_learned_potential_A": [[-6.58, 2.5, 7.03], [-4.94, 4.11, 7.26], [-4.94, 1.06, 8.03], [-6.58, 5.5, 8.56], [-6.58, 3.09, 9.23], [-6.58, 0.64, 9.8], [-4.93, 5.1, 10.3], [-4.93, 1.97, 11.16], [-6.58, 3.76, 11.65], [-6.58, 0.0, 12.27], [-6.58, 2.44, 12.92], [-4.93, 4.2, 13.36], [-4.93, 1.1, 14.24], [-6.59, 5.54, 14.68], [-6.59, 3.08, 15.33], [-6.59, 0.65, 16.02], [-4.93, 5.12, 16.36], [-4.93, 1.98, 17.19], [-6.61, 3.81, 17.58], [-6.57, 6.09, 18.48], [-3.29, 2.5, 7.03], [-1.65, 4.11, 7.26], [-1.65, 1.06, 8.03], [-3.29, 5.5, 8.56], [-3.29, 3.09, 9.23], [-3.29, 0.64, 9.8], [-1.64, 5.1, 10.3], [-1.64, 1.97, 11.16], [-3.29, 3.76, 11.65], [-3.29, 0.0, 12.27], [-3.29, 2.44, 12.92], [-1.64, 4.2, 13.38], [-1.63, 1.1, 14.27], [-3.27, 5.55, 14.7], [-3.26, 3.1, 15.36], [-3.27, 0.66, 16.04], [-1.64, 5.12, 16.5], [-1.66, 1.96, 17.38], [-3.31, 3.85, 17.64], [-3.38, 6.19, 18.67], [-0.01, 2.5, 7.03], [-8.23, 4.11, 7.26], [-8.22, 1.06, 8.03], [-0.0, 5.5, 8.56], [-9.87, 3.09, 9.23], [-0.0, 0.64, 9.8], [-8.22, 5.1, 10.3], [-8.22, 1.97, 11.16], [-9.87, 3.76, 11.65], [0.0, 0.0, 12.27], [0.0, 2.44, 12.92], [-8.23, 4.2, 13.38], [-8.24, 1.1, 14.25], [-0.01, 5.54, 14.73], [-0.01, 3.08, 15.4], [-9.87, 0.67, 16.06], [-8.24, 5.1, 16.45], [-8.19, 1.94, 17.32], [-9.83, 3.82, 17.74], [-0.02, 6.11, 18.77], [-9.04, 5.58, 33.29], [-8.15, 2.48, 33.29], [-0.03, 1.29, 32.52], [-2.36, 4.38, 32.52], [-9.73, 3.77, 32.17], [-7.46, 0.67, 32.16], [-0.82, 5.65, 31.35], [-1.57, 2.56, 31.35], [-8.95, 1.26, 30.48], [-8.23, 4.36, 30.48], [-0.03, 3.11, 29.58], [-2.35, 0.01, 29.58], [-9.76, 5.65, 29.22], [-7.43, 2.55, 29.22], [-0.83, 1.32, 28.36], [-1.56, 4.42, 28.35], [-8.94, 3.12, 27.5], [-8.24, 0.02, 27.5], [-0.01, 4.97, 26.63], [-2.37, 1.87, 26.64], [-9.77, 1.3, 26.28], [-7.41, 4.39, 26.27], [-0.84, 3.14, 25.41], [-1.55, 0.05, 25.41], [-8.95, 4.97, 24.56], [-8.21, 1.8, 24.54], [-0.07, 0.68, 23.81], [-2.36, 3.73, 23.64], [-9.75, 3.15, 23.29], [-7.48, 0.03, 23.25], [-0.72, 5.12, 22.64], [-1.59, 1.92, 22.45], [-8.21, 3.26, 21.59], [-7.99, 5.66, 20.73], [-0.02, 4.31, 20.72], [-2.1, 5.44, 20.84], [-9.7, 0.87, 21.32], [-8.12, 3.99, 19.04], [-9.69, 2.37, 19.48], [-1.77, 4.04, 19.06], [-4.1, 5.58, 33.29], [-3.21, 2.48, 33.29], [-4.97, 1.29, 32.52], [-7.29, 4.38, 32.52], [-4.79, 3.77, 32.17], [-2.53, 0.67, 32.16], [-5.75, 5.65, 31.35], [-6.5, 2.56, 31.35], [-4.02, 1.26, 30.48], [-3.3, 4.36, 30.48], [-4.96, 3.11, 29.58], [-7.29, 0.01, 29.58], [-4.83, 5.65, 29.22], [-2.49, 2.55, 29.22], [-5.76, 1.32, 28.36], [-6.49, 4.42, 28.35], [-4.01, 3.12, 27.5], [-3.31, 0.02, 27.5], [-4.95, 4.97, 26.63], [-7.3, 1.87, 26.64], [-4.84, 1.3, 26.28], [-2.48, 4.39, 26.27], [-5.77, 3.14, 25.41], [-6.48, 0.05, 25.41], [-4.01, 4.96, 24.56], [-3.28, 1.85, 24.55], [-4.91, 0.64, 23.52], [-7.33, 3.67, 23.73], [-4.78, 3.1, 23.32], [-2.5, 0.04, 23.36], [-5.75, 4.94, 22.77], [-6.43, 1.9, 22.36], [-3.63, 0.68, 21.43], [-3.33, 3.56, 21.41], [-5.67, 3.69, 20.89], [-7.5, 1.69, 20.2], [-5.81, 0.09, 21.06], [-2.01, 1.93, 20.22], [-5.16, 1.8, 19.74], [-4.96, 4.07, 18.82]], "relaxed_positions_A": [[-6.58, 2.5, 7.03], [-4.94, 4.11, 7.26], [-4.94, 1.06, 8.03], [-6.58, 5.5, 8.56], [-6.58, 3.09, 9.23], [-6.58, 0.64, 9.8], [-4.93, 5.1, 10.3], [-4.93, 1.97, 11.16], [-6.58, 3.76, 11.65], [-6.58, 0.0, 12.27], [-6.58, 2.44, 12.92], [-4.93, 4.2, 13.37], [-4.93, 1.09, 14.22], [-6.6, 5.53, 14.7], [-6.6, 3.07, 15.34], [-6.59, 0.64, 16.04], [-4.94, 5.12, 16.38], [-4.92, 1.97, 17.2], [-6.62, 3.82, 17.6], [-6.55, 6.11, 18.51], [-3.29, 2.5, 7.03], [-1.65, 4.11, 7.26], [-1.65, 1.06, 8.03], [-3.29, 5.5, 8.56], [-3.29, 3.09, 9.23], [-3.29, 0.64, 9.8], [-1.64, 5.1, 10.3], [-1.64, 1.97, 11.16], [-3.29, 3.76, 11.65], [-3.29, 0.0, 12.27], [-3.29, 2.44, 12.92], [-1.64, 4.2, 13.39], [-1.64, 1.1, 14.26], [-3.27, 5.54, 14.71], [-3.26, 3.08, 15.35], [-3.27, 0.65, 16.06], [-1.64, 5.13, 16.51], [-1.66, 1.96, 17.39], [-3.29, 3.84, 17.65], [-3.37, 6.17, 18.67], [-0.01, 2.5, 7.03], [-8.23, 4.11, 7.26], [-8.22, 1.06, 8.03], [-0.0, 5.5, 8.56], [-9.87, 3.09, 9.23], [-0.0, 0.64, 9.8], [-8.22, 5.1, 10.3], [-8.22, 1.97, 11.16], [-9.87, 3.76, 11.65], [0.0, 0.0, 12.27], [0.0, 2.44, 12.92], [-8.23, 4.2, 13.38], [-8.24, 1.1, 14.25], [-0.01, 5.54, 14.74], [-0.01, 3.07, 15.4], [-9.87, 0.67, 16.09], [-8.24, 5.1, 16.47], [-8.21, 1.93, 17.34], [-9.85, 3.83, 17.76], [-0.04, 6.12, 18.77], [-9.03, 5.67, 33.39], [-8.14, 2.57, 33.39], [-0.03, 1.38, 32.62], [-2.35, 4.47, 32.62], [-9.72, 3.86, 32.26], [-7.46, 0.76, 32.26], [-0.82, 5.74, 31.45], [-1.56, 2.65, 31.45], [-8.95, 1.35, 30.58], [-8.23, 4.45, 30.58], [-0.02, 3.2, 29.68], [-2.35, 0.1, 29.68], [-9.75, 5.74, 29.32], [-7.42, 2.64, 29.32], [-0.82, 1.41, 28.45], [-1.55, 4.51, 28.45], [-8.94, 3.21, 27.6], [-8.23, 0.11, 27.6], [-0.01, 5.06, 26.73], [-2.37, 1.96, 26.73], [-9.77, 1.39, 26.38], [-7.41, 4.49, 26.37], [-0.83, 3.24, 25.51], [-1.54, 0.14, 25.51], [-8.93, 4.98, 24.63], [-8.21, 1.81, 24.63], [-0.05, 0.66, 23.86], [-2.35, 3.71, 23.72], [-9.77, 3.13, 23.44], [-7.45, 0.07, 23.36], [-0.69, 5.1, 22.68], [-1.57, 1.9, 22.5], [-8.34, 3.11, 21.71], [-7.95, 5.67, 20.76], [0.07, 4.39, 20.73], [-2.01, 5.5, 20.87], [-9.67, 0.91, 21.35], [-8.12, 4.01, 19.04], [-9.7, 2.39, 19.5], [-1.77, 4.03, 19.1], [-4.1, 5.67, 33.39], [-3.21, 2.57, 33.39], [-4.96, 1.38, 32.62], [-7.28, 4.47, 32.62], [-4.79, 3.86, 32.26], [-2.52, 0.76, 32.26], [-5.75, 5.74, 31.45], [-6.49, 2.65, 31.45], [-4.01, 1.35, 30.58], [-3.3, 4.45, 30.58], [-4.96, 3.2, 29.68], [-7.28, 0.1, 29.68], [-4.82, 5.74, 29.32], [-2.49, 2.64, 29.32], [-5.76, 1.41, 28.45], [-6.49, 4.51, 28.45], [-4.0, 3.21, 27.6], [-3.3, 0.11, 27.6], [-4.94, 5.06, 26.73], [-7.3, 1.96, 26.73], [-4.83, 1.39, 26.38], [-2.47, 4.49, 26.37], [-5.76, 3.24, 25.51], [-6.48, 0.14, 25.51], [-4.01, 4.98, 24.62], [-3.28, 1.85, 24.61], [-4.9, 0.64, 23.57], [-7.33, 3.66, 23.81], [-4.77, 3.13, 23.42], [-2.48, 0.04, 23.42], [-5.79, 4.94, 22.8], [-6.36, 1.97, 22.36], [-3.64, 0.6, 21.46], [-3.21, 3.62, 21.48], [-5.43, 3.74, 20.94], [-7.46, 1.73, 20.23], [-5.82, 0.13, 21.11], [-2.04, 1.92, 20.27], [-5.1, 1.82, 19.76], [-4.97, 4.06, 18.81]], "largest_force_eV_per_A": 0.076}, "notes_on_the_results": {"warnings": ["The joined cell has rearranged, moving an atom of Ni in NiSi by 2.9 Å, and another search could end elsewhere.", "The crystals have begun to react or mix, and the values include that. These atoms have lost at least half of their shortest bonds to their own crystal, and are bonded to the other: 1 Si of NiSi (from Ni to B)."]}, "run_times": ["structure search with the learned potential PET-MAD and D3 (140 atoms): 373 s on 16 vCPUs (Intel Xeon).", "r²SCAN+rVV10 relaxation of a slab in our DFT code, 7 runs (60 to 140 atoms): 37 to 915 s each on 16 vCPUs (AMD EPYC, Intel Xeon).", "r²SCAN+rVV10 single point of a slab in our DFT code, 7 runs (60 to 140 atoms): 30 to 524 s each on 16 vCPUs (AMD EPYC, Intel Xeon)."]}